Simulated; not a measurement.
{"formula": "CsSb2F7", "space_group": "C2/c", "property": "surface energy and band edges", "of": {"face": "(1 0 0)", "termination": "half a plane of Cs, with F at 1.40 Å beneath it as cut"}, "method": {"name": "r²SCAN on a slab, with HSE06 for the band edges that are marked so", "program": "dft", "known_error": "In our tests on ten faces, ionisation energies were on average 0.4 eV off in HSE06 and 0.8 in r²SCAN, and up to 1.1 and 1.7 too low (MgO), and seven faces' affinities 0.3 and 0.4 eV off on average, and up to 0.9 and 1.2; the surface energy is untested."}, "notes": ["The cut leaves half of one plane on each side, and a face that ends in a whole plane can have very different values.", "The cut breaks 31.6 Cs–F (3.13 to 3.49 Å) bonds per nm², for the two new faces together.", "The slab is bare and stoichiometric. A learned potential (PET-OMat) chose its cut and starting positions, from which r²SCAN relaxed it, with its middle held. A reconstruction may have been missed.", "The values leave out spin–orbit coupling.", "The remaining notes are on the crystal's structure and ground state.", "The gap of a halide in r²SCAN is typically 25 to 35% too narrow, by our tests."], "values": {"surface_energy_J_per_m2": 0.27, "ionisation_energy_eV": 5.1, "electron_affinity_eV": 0.26, "ionisation_energy_hse06_eV": 5.7, "electron_affinity_hse06_eV": 0.05, "tensile_surface_stress_averaged_over_directions_N_per_m": -0.2, "outer_atoms_move_out_from_slab_middle_A": {"Cs": -0.42}}, "structure": {"cell": {"a": 19.306, "b": 6.877, "c": 5.516, "beta": 90.44}, "sites": [["Cs", "4c", 0.25, 0.25, 0], ["Sb", "8f", 0.0814, 0.2324, 0.5332], ["F", "4e", 0, 0.9203, 0.25], ["F", "8f", 0.0814, 0.3799, 0.8369], ["F", "8f", 0.1316, 0.0198, 0.6961], ["F", "8f", 0.1777, 0.3317, 0.4955]], "relaxed_in": "r²SCAN", "starting_structure": "a measured one from the Crystallography Open Database", "slab": {"atoms": 60, "thickness_A": 29.0, "surface_cell": {"a": 5.52, "b": 6.88, "gamma": 90.0}}}, "ground_state": {"method": "r²SCAN", "program": "dft", "energy_above_hull_meV_per_atom": 0, "magnetic_order": "none"}, "notes_on_the_results": {"notes": ["Another cut of this face gives 0.24 J/m²."]}, "run_times": {"this_property": ["The learned potential PET-OMat, first guess at the structure, which DFT may not use (20 atoms): 13 s on 4 vCPUs (AMD EPYC).", "The learned potential PET-OMat, screening and relaxations of candidate slabs, 3 runs (at most 128 atoms): from 77 s (1 face) to 16 min (15 faces) on 16 vCPUs (AMD EPYC), summing to 20 min.", "r²SCAN relaxation in a fixed cell, 8 runs (cell with vacuum): from 25 s (60 atoms, 9 k-points, 2 steps) to 85 s (100 atoms, 4 k-points, 7 steps) on 16 vCPUs, summing to 5.7 min.", "r²SCAN single point, 11 runs (cell with vacuum): from 11 s (40 atoms, 6 k-points) to 55 s (120 atoms, 8 k-points) on 16 vCPUs, summing to 5.3 min.", "r²SCAN single point, 4 runs: from 12 s (20 atoms, 36 k-points) to 39 s (40 atoms, 6 k-points, cell with vacuum) on 4 vCPUs, summing to 81 s.", "r²SCAN single point with band energies, 4 runs (cell with vacuum): from 55 s (60 atoms, 12 k-points, bands at 29 k-points) to 2.3 min (120 atoms, 8 k-points, bands at 14 k-points) on 16 vCPUs (AMD EPYC), summing to 6.3 min.", "r²SCAN single point with band energies, 2 runs (20 atoms, bands at 1 k-point): 9 s (25 k-points) and 10 s (18 k-points) on 4 vCPUs.", "HSE06 single point with band energies (20 atoms, 18 k-points, bands at 3 k-points): 25 s on 16 vCPUs (AMD EPYC).", "HSE06 single point, 4 runs (cell with vacuum): from 43 s (40 atoms, 6 k-points) to 2.4 min (80 atoms, 3 k-points) on 16 vCPUs, summing to 6.2 min.", "Together these used 12 vCPU-hours.", "These runs were for 4 cuts of its faces together."]}}